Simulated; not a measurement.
{"formula": "Y3Al5O12", "space_group": "Ia-3d", "property": "a dopant's or impurity's charge states, levels and formation energy", "of": {"defect": "interstitial As"}, "series": ["Guests between the atoms in Y3Al5O12 (Ia-3d)", "As between the atoms in different crystals"], "results": {"r²SCAN": {"method": {"name": "r²SCAN supercell at one k-point, searched from several starting structures in PBEsol, with more supplied afterwards, corrected for its size, and set against HSE06's band edges, with the energies of the states that are stable or nearly so from a larger supercell of 160 atoms", "program": "VASP 6.6.1 for the supercells and the alignment of the band edges, and our DFT code for the host's permittivities, gap in HSE06 and competing phases, with our own scripts for the search, the relaxations and the size correction", "known_error": "As it's run here, against 10 measured levels of interstitials (all in Si or Ge), this method was 0.08 eV off on average, or 7% of the gap (18% at worst), where guessing mid-gap is 27% off. Any that it didn't find in the gap (2) count as at its edge. That passed our mark. The tests of the method as it's run here weren't blind: the calculation, and our rules for which values count, were refined after results on those cases had been seen, though nothing was fitted to them. Formation energies were checked only for 8 interstitial 3d metals in Si, and were 0.43 eV (16%) from measured ones on average, and mostly too low.", "formation_energies": "They are VASP's, all lowered by 0.10 eV, which is our DFT code's difference from it on single points at a charge of +3, each with its own elements. That is because VASP's PAW files here are lighter."}, "values": {"host_band_gap_in_HSE06_eV": 6.25, "stable_charges": null, "transition_levels": [{"charges": "+5/+3", "above_valence_band_eV": 2.05, "below_conduction_band_eV": 4.21}, {"charges": "+3/+1", "above_valence_band_eV": 3.52, "below_conduction_band_eV": 2.73}, {"charges": "+1/-1", "above_valence_band_eV": 4.44, "below_conduction_band_eV": 1.81}, {"charges": "-1/-3", "above_valence_band_eV": null, "below_conduction_band_eV": null}], "formation_energy_with_fermi_level_at_valence_band_top_eV": {"+5": -7.04, "+3": -2.94, "+2": 1.22, "+1": 4.1, "0": 9.43, "-1": 12.98, "-2": 18.52, "-3": null}, "formation_energy_with_fermi_level_in_mid_gap_eV": 6.44, "growth_for_these_energies": {"favours_the_defect": "most", "chemical_potentials_from_elements_at_0_K_eV": {"As": 0.0}, "in_equilibrium_with": ["elemental As"]}}, "bader_charges": {"method": "Bader's partition of r²SCAN's density in our DFT code, on VASP's structures and spins, in units of e. They are usually much smaller than formal charges.", "by_the_cell's_charge": {"+5": {"guest": 2.96, "nearest_neighbours": [{"element": "O", "count": 6, "mean_charge": -1.46, "in_the_perfect_crystal": -1.64}]}, "+3": {"guest": 1.7, "nearest_neighbours": [{"element": "O", "count": 3, "mean_charge": -1.44, "in_the_perfect_crystal": -1.64}]}, "+1": {"guest": 0.44, "nearest_neighbours": [{"element": "O", "count": 3, "mean_charge": -1.46, "in_the_perfect_crystal": -1.64}]}, "−1": {"guest": -0.78, "nearest_neighbours": [{"element": "Al", "count": 1, "mean_charge": 2.5, "in_the_perfect_crystal": 2.57}, {"element": "O", "count": 1, "in_the_perfect_crystal": -1.64}]}, "−3": {"guest": -1.98, "nearest_neighbours": [{"element": "Y", "count": 2, "mean_charge": 2.11, "in_the_perfect_crystal": 2.25}, {"element": "Al", "count": 3, "mean_charge": 2.53, "in_the_perfect_crystal": 2.58}, {"element": "O", "count": 1, "mean_charge": -1.63, "in_the_perfect_crystal": -1.64}]}}}, "second_code": {"method": "Our DFT code repeated the stable states in r²SCAN as single points on VASP's structures and spins, with its own PAW files and its own energies of the elements. It then searched each for a lower electronic state, with the spin free and the atoms held. The structures, the band edges, any change in a larger supercell and any hydrogen-like estimate are taken from the first calculation, so those aren't checked.", "levels_above_valence_band": {"(+5/+3)": {"VASP_eV": 2.05, "dft_eV": 2.07, "difference_as_percent_of_the_gap": 0.3}, "(+3/+1)": {"VASP_eV": 3.52, "dft_eV": 3.54, "difference_as_percent_of_the_gap": 0.3}, "(+1/−1)": {"VASP_eV": 4.44, "dft_eV": 4.45, "difference_as_percent_of_the_gap": 0.2}}, "formation_energy_from_the_elements_in_mid_gap": {"VASP_eV": 6.54, "dft_eV": 6.44, "difference_as_percent": -1.6}, "search_by_charge": {"+5": "It found no state more than 0.05 eV lower.", "+3": "It found no state more than 0.05 eV lower.", "+1": "It found no state more than 0.05 eV lower.", "−1": "It found no state more than 0.05 eV lower.", "−3": "It found no state more than 0.05 eV lower."}}, "g0w0": {"method": "Our DFT code ran G₀W₀ from r²SCAN, without spin–orbit coupling, on the host's own cell, with a k-mesh of 2×2×2, and on the defect's closed shells, with the supercell's 80 sites and one k-point. A closed shell's quasiparticle gives the level with the atoms held, and our own code corrects that for the cell's size, taking its charge as a point. VASP's energy of the relaxation that follows is added where an electron leaves, and subtracted where one arrives. A level that takes several electrons at once is the mean of its steps. These levels weren't converged in the cell's size or checked against measurements, and a d or f level can depend strongly on the functional from which G₀W₀ starts.", "host's_gap_eV": 7.38, "levels": {"(+5/+3)": {"r²SCAN's_level_as_percent_of_HSE06's_gap": 33, "G₀W₀'s_level_above_its_valence_band_eV": 2.47, "as_percent_of_its_gap": 33, "steps": [{"from_charge": 5, "to_charge": 4, "G₀W₀'s_level_with_the_atoms_held_eV": 5.24, "r²SCAN's_relaxation_energy_eV": 1.79, "change_in_a_larger_supercell_eV": 0.24}, {"from_charge": 3, "to_charge": 4, "G₀W₀'s_level_with_the_atoms_held_eV": 0.16, "r²SCAN's_relaxation_energy_eV": 0.96, "change_in_a_larger_supercell_eV": 0.12}]}, "(+3/+1)": {"r²SCAN's_level_as_percent_of_HSE06's_gap": 56, "G₀W₀'s_level_above_its_valence_band_eV": 4.11, "as_percent_of_its_gap": 56, "steps": [{"from_charge": 3, "to_charge": 2, "G₀W₀'s_level_with_the_atoms_held_eV": 6.5, "r²SCAN's_relaxation_energy_eV": 1.59, "change_in_a_larger_supercell_eV": 0.01}, {"from_charge": 1, "to_charge": 2, "G₀W₀'s_level_with_the_atoms_held_eV": 2.4, "r²SCAN's_relaxation_energy_eV": 1.15, "change_in_a_larger_supercell_eV": -0.26}]}, "(+1/−1)": {"r²SCAN's_level_as_percent_of_HSE06's_gap": 71, "G₀W₀'s_level_above_its_valence_band_eV": 5.05, "as_percent_of_its_gap": 68, "steps": [{"from_charge": 1, "to_charge": 0, "G₀W₀'s_level_with_the_atoms_held_eV": 7.06, "r²SCAN's_relaxation_energy_eV": 1.9, "change_in_a_larger_supercell_eV": 0.94}, {"from_charge": -1, "to_charge": 0, "G₀W₀'s_level_with_the_atoms_held_eV": 3.15, "change_in_a_larger_supercell_eV": -0.33}]}}}}, "HSE06": {"method": {"name": "HSE06 supercell at one k-point, with the atoms relaxed from where r²SCAN left them after a search in PBEsol, and also from where the other hybrid did, and from the structures that were supplied afterwards, and corrected for its size, with r²SCAN's changes of energy in a larger supercell of 160 atoms", "program": "Our DFT code, after the semilocal runs in VASP 6.6.1, with our own scripts for the search, the relaxations and the size correction", "known_error": "As it's run here, against 9 measured levels of interstitials (all in Si or Ge), this method was 0.13 eV off on average, or 12% of the gap (28% at worst), where guessing mid-gap is 26% off. Any that it didn't find in the gap (2) count as at its edge. That missed our pass mark, since it lacked over a fifth of the levels. It gave no value for 1 more. The tests of the method as it's run here weren't blind: the calculation, and our rules for which values count, were refined after results on those cases had been seen, though nothing was fitted to them."}, "values": {"host_band_gap_eV": 6.28, "stable_charges": null, "transition_levels": [{"charges": "+5/+3", "above_valence_band_eV": 2.13, "below_conduction_band_eV": 4.16}, {"charges": "+3/+1", "above_valence_band_eV": 3.53, "below_conduction_band_eV": 2.75}, {"charges": "+1/-1", "above_valence_band_eV": 4.44, "below_conduction_band_eV": 1.84}, {"charges": "-1/-3", "above_valence_band_eV": null, "below_conduction_band_eV": null}]}}, "DD-RSH-CAM": {"method": {"name": "DD-RSH-CAM supercell at one k-point, with the atoms relaxed from where r²SCAN left them after a search in PBEsol, and also from where the other hybrid did, and from the structures that were supplied afterwards, and corrected for its size, with r²SCAN's changes of energy in a larger supercell of 160 atoms", "program": "Our DFT code, after the semilocal runs in VASP 6.6.1, with our own scripts for the search, the relaxations and the size correction", "known_error": "As it's run here, against 9 measured levels of interstitials (all in Si or Ge), this method was 0.23 eV off on average, or 20% of the gap (54% at worst), and mostly too high, where guessing mid-gap is 26% off. Any that it didn't find in the gap (2) count as at its edge. That missed our pass mark, since it lacked over a fifth of the levels. It gave no value for 1 more. The tests of the method as it's run here weren't blind: the calculation, and our rules for which values count, were refined after results on those cases had been seen, though nothing was fitted to them."}, "values": {"host_band_gap_eV": 8.08, "stable_charges": null, "transition_levels": [{"charges": "+5/+3", "above_valence_band_eV": 3.43, "below_conduction_band_eV": 4.65}, {"charges": "+3/+1", "above_valence_band_eV": 4.73, "below_conduction_band_eV": 3.35}, {"charges": "+1/-1", "above_valence_band_eV": 5.66, "below_conduction_band_eV": 2.42}, {"charges": "-1/-3", "above_valence_band_eV": null, "below_conduction_band_eV": null}]}}}, "formation_energy_from_the_elements_in_mid_gap": {"about": "The guest comes from its element at 0 K, and any atom that it replaces returns to its own, so no compound limits their chemical potentials. The Fermi level is in the middle of HSE06's gap, and each method has its own lowest charge there. The elements have r²SCAN's structures and magnetic orders in each method, but for weak moments and moves worth under 0.05 eV, and any change that r²SCAN found in a larger supercell is added in each. Unless it's noted otherwise, the r²SCAN and rev-vdW-DF2 values are VASP's, shifted by our DFT code's difference from it on single points in r²SCAN. The HSE06 value comes from the same code and supercells as its levels, with no dispersion forces. The rev-vdW-DF2 value comes from single points in VASP on r²SCAN's structures and spins, at each charge within 0.5 eV of the lowest in r²SCAN. HSE06's and rev-vdW-DF2's formation energies haven't been checked against measurements.", "r²SCAN": {"program": "VASP, shifted towards our DFT code", "charge": 3, "energy_eV": 6.44}, "HSE06": {"no_value": "It isn't settled in this method."}, "rev-vdW-DF2": {"program": "VASP, shifted towards our DFT code", "charge": 3, "energy_eV": 6.3}, "agreement": {"on_the_sign": "they agree", "spread_eV": 0.14, "spread_as_percent_of_the_mean_size": 2}}, "explaining_quantities": {"about": "These are for the first supercell, and the charges that came out stable, except those whose energy is only an estimate. Each functional relaxes from the last one's structure, and stops once it's predicted to gain under 8 meV more (16 in r²SCAN, after its first step), so distances may be a few hundredths of an Å off its own minimum, or still the last one's. One k-point can split bonds that should be equal, by as much as 6% for a soft centre in a narrow gap, and so a splitting of that size doesn't show a real distortion. A guest's move off its site may be false too. Orbitals are Kohn–Sham ones at the supercell's one k-point, which misses the band edges, and count from that functional's own valence-band top with no correction for the cell's charge, so they aren't transition levels. The nearest atoms needn't all be bonded.", "host_band_edges_on_r²SCAN's_structure_with_the_mean_potentials_aligned": {"r²SCAN": {"valence_band_top_eV": 0.0, "conduction_band_bottom_eV": 5.12}, "HSE06": {"valence_band_top_eV": -0.83, "conduction_band_bottom_eV": 5.42}}, "host_static_permittivity_in_r²SCAN_principal_values": [11.2, 11.2, 11.2], "r²SCAN": {"moments_and_shares": "within VASP's atomic spheres", "by_charge": {"+5": {"is_settled": false, "nearest_atoms_Å": {"O": [1.81, 1.81, 1.83, 1.84, 1.85, 1.93]}, "largest_move_of_a_host_atom_Å": 2.79, "the_cell's_moment_μB": 0, "highest_filled_orbital": {"eV": -0.13, "percent_on_the_guest": 0}, "lowest_empty_orbital": {"eV": 4.45, "percent_on_the_guest": 36}}, "+3": {"is_settled": false, "nearest_atoms_Å": {"O": [1.73, 1.83, 1.91, 2.33]}, "largest_move_of_a_host_atom_Å": 1.59, "the_cell's_moment_μB": 0, "highest_filled_orbital": {"eV": 0.88, "percent_on_the_guest": 26}, "lowest_empty_orbital": {"eV": 5.22, "percent_on_the_guest": 24}}, "+1": {"is_settled": false, "nearest_atoms_Å": {"O": [1.85, 1.95, 2.13], "Al": [2.38]}, "largest_move_of_a_host_atom_Å": 1.38, "the_cell's_moment_μB": 0, "highest_filled_orbital": {"eV": 2.4, "percent_on_the_guest": 44}, "lowest_empty_orbital": {"eV": 5.14}}, "-3": {"is_settled": false, "nearest_atoms_Å": {"Al": [2.27, 2.28, 2.54], "Y": [2.55], "O": [2.69, 2.8, 2.81, 2.82]}, "the_cell's_moment_μB": 0, "highest_filled_orbital": {"eV": 2.84, "percent_on_the_guest": 35}, "lowest_empty_orbital": {"eV": 5.39, "percent_on_the_guest": 1}}}}, "HSE06": {"moments_and_shares": "Hirshfeld's and Voronoi's, in our DFT code", "by_charge": {"+5": {"is_settled": false, "nearest_atoms_Å": {"O": [1.8, 1.8, 1.82, 1.83, 1.83, 1.92]}, "largest_move_of_a_host_atom_Å": 2.78, "the_cell's_moment_μB": 0, "highest_filled_orbital": {"eV": -0.14, "percent_on_the_guest": 0}, "lowest_empty_orbital": {"eV": 5.93, "percent_on_the_guest": 24}}, "+3": {"is_settled": false, "nearest_atoms_Å": {"O": [1.71, 1.81, 1.89, 2.35]}, "largest_move_of_a_host_atom_Å": 1.6, "the_cell's_moment_μB": 0, "highest_filled_orbital": {"eV": 1.13}, "lowest_empty_orbital": {"eV": 6.41, "percent_on_the_guest": 19}}, "+1": {"is_settled": false, "nearest_atoms_Å": {"O": [1.83, 1.94, 2.12], "Al": [2.38]}, "largest_move_of_a_host_atom_Å": 1.38, "the_cell's_moment_μB": 0, "highest_filled_orbital": {"eV": 2.77, "percent_on_the_guest": 44}, "lowest_empty_orbital": {"eV": 6.46, "percent_on_the_guest": 15}}, "-3": {"is_settled": false, "nearest_atoms_Å": {"Al": [2.27, 2.28, 2.54], "Y": [2.57], "O": [2.69, 2.8, 2.81, 2.82]}, "largest_move_of_a_host_atom_Å": 2.21, "the_cell's_moment_μB": 0, "highest_filled_orbital": {"eV": 3.15, "percent_on_the_guest": 42}, "lowest_empty_orbital": {"eV": 6.53, "percent_on_the_guest": 2}}}}, "DD-RSH-CAM": {"moments_and_shares": "Hirshfeld's and Voronoi's, in our DFT code", "by_charge": {"+5": {"is_settled": false, "nearest_atoms_Å": {"O": [1.79, 1.79, 1.81, 1.82, 1.82, 1.91]}, "largest_move_of_a_host_atom_Å": 2.78, "the_cell's_moment_μB": 0, "highest_filled_orbital": {"eV": -0.14, "percent_on_the_guest": 0}, "lowest_empty_orbital": {"eV": 8.06, "percent_on_the_guest": 19}}, "+3": {"is_settled": false, "nearest_atoms_Å": {"O": [1.7, 1.78, 1.81, 2.45]}, "largest_move_of_a_host_atom_Å": 1.62, "the_cell's_moment_μB": 0, "highest_filled_orbital": {"eV": 1.49, "percent_on_the_guest": 32}, "lowest_empty_orbital": {"eV": 8.29, "percent_on_the_guest": 7}}, "+1": {"is_settled": false, "nearest_atoms_Å": {"O": [1.81, 1.92, 2.1], "Al": [2.38]}, "largest_move_of_a_host_atom_Å": 1.37, "the_cell's_moment_μB": 0, "highest_filled_orbital": {"eV": 3.33, "percent_on_the_guest": 45}, "lowest_empty_orbital": {"eV": 8.35, "percent_on_the_guest": 1}}, "-3": {"is_settled": false, "nearest_atoms_Å": {"Al": [2.27, 2.31, 2.55], "Y": [2.63], "O": [2.72, 2.82]}, "largest_move_of_a_host_atom_Å": 2.17, "the_cell's_moment_μB": 0, "highest_filled_orbital": {"eV": 3.59, "percent_on_the_guest": 44}, "lowest_empty_orbital": {"eV": 8.38, "percent_on_the_guest": 2}}}}}, "structure": {"host": {"relaxed_in": "r²SCAN", "relaxed_by": "our DFT code", "cell": {"a": 12.01}, "sites": [["Y", "24c", 0.125, 0, 0.25], ["Al", "16a", 0, 0, 0], ["Al", "24d", 0.375, 0, 0.25], ["O", "96h", 0.0307, 0.0504, 0.649]], "starting_structure": "a measured one from the Crystallography Open Database"}, "defect_in_r²SCAN": {"supercell_vectors_Å": [[6.005, 6.005, -6.005], [6.005, 6.005, 6.005], [6.005, -6.005, -6.005]], "the_16_nearest_atoms_from_the_guest_by_charge_Å": {"+5, not settled": [["O", -1.7, 0.52, 0.34], ["O", -0.21, -1.72, 0.51], ["O", 0.59, 0.36, 1.7], ["O", -0.48, -0.37, -1.74], ["O", 0.32, 1.71, -0.61], ["O", 1.88, -0.23, -0.34], ["Al", 2.07, 1.9, -0.64], ["Al", -1.43, -2.98, -0.04], ["Al", -2.95, -0.02, 1.51], ["Al", 0.09, 1.55, 2.97], ["Al", 0.14, -1.5, -3.01], ["Y", -3.01, 0.04, -1.53], ["Y", -1.4, 3.13, -0.01], ["Y", 0.14, -1.49, 3.09], ["Y", 0.01, 1.57, -3.11], ["Y", 1.62, -3.13, 0.03]], "+3, not settled": [["O", -1.7, 0.2, 0.24], ["O", 0.46, -1.68, 0.57], ["O", 0.56, -0.75, -1.66], ["O", 0.44, 0.73, 2.17], ["Al", 1.09, 2.04, 1.06], ["Al", -0.06, -2.39, -1.15], ["O", -0.18, 2.67, -0.03], ["O", 2.32, 1.42, -0.07], ["Y", 2.7, -1.03, -0.44], ["Al", -2.06, 2.07, -0.43], ["O", -1.31, 1.57, -2.14], ["Y", 1.14, 2.13, -1.94], ["Al", 1.07, -1.04, 2.73], ["O", -1.77, -2.34, -1.16], ["Y", -2.01, 0.45, 2.65], ["O", 2.78, -0.7, 1.94]], "+1, not settled": [["O", -1.67, -0.52, -0.62], ["O", 0.46, -0.84, 1.7], ["O", 0.17, 1.53, -1.48], ["Al", 0.91, 2.09, 0.68], ["Al", 0.94, 0.23, -2.46], ["Al", -0.27, -2.36, 1.33], ["O", 0.65, -2.7, -0.1], ["Y", 2.46, -1.28, 0.51], ["O", 2.59, 1.19, 0.24], ["O", -0.88, 2.63, 0.99], ["Y", -2.14, 1.92, -0.93], ["O", 2.23, -0.87, -1.91], ["O", -0.27, -0.9, -3.06], ["O", -1.86, -2.11, 1.87], ["Al", -2.02, 1.78, 2.07], ["Al", -2.04, -1.22, -2.44]], "-1, not settled": [["O", 0.9, 0.61, 1.53], ["Al", 1.06, 1.28, -1.54], ["Al", -0.83, 1.25, 1.9], ["O", -1.81, -1.05, -1.64], ["Y", -1.12, -2.41, 0.16], ["O", 2.21, -1.45, 0.57], ["O", -1.38, -0.52, 2.34], ["Y", -2.11, 1.28, -1.26], ["O", 0.57, -2.5, -1.57], ["O", 2.22, 0.04, -2.02], ["Al", 2.51, -0.24, 1.87], ["O", -0.24, 1.88, -2.53], ["O", -2.48, 1.64, 1.22], ["O", 2.09, 2.43, -0.7], ["Al", 2.45, -1.81, -1.21], ["O", -0.04, 2.96, 1.43]], "-3, not settled": [["Al", -0.73, -1.38, 1.65], ["Al", 0.9, -1.36, -1.59], ["Al", -2.08, 0.38, -1.42], ["Y", 1.19, 2.26, -0.02], ["O", -2.08, 1.69, -0.23], ["O", 1.77, 1.0, -1.92], ["O", -1.16, -0.83, -2.42], ["O", 0.56, -2.55, 1.08], ["Y", 2.15, -1.04, 1.56], ["O", -1.92, 0.01, 2.27], ["O", 2.08, 1.32, 1.93], ["O", -0.38, 2.55, 1.84], ["O", 2.63, -1.55, -0.92], ["O", -2.0, -2.38, 0.9], ["O", 0.13, -2.99, -1.32], ["Al", -2.2, 1.9, 1.55]]}}}, "notes": {"on all the methods": ["Charges from +5 to −3 were calculated, in a supercell of 80 atoms whose images lie 10.4 Å apart. There, at one mean-value k-point, away from Γ, VASP relaxed 167 defect structures with PBEsol, and then, with r²SCAN, the best at each charge that the defect held. A relaxation stops, often at its first step in the second functional, once it is predicted to gain under 4 meV more in the first or 8 meV in the second (16 after its first step), and that gain is counted. One that runs out of steps may have up to 50 meV left. The size correction (after Kumagai and Oba) uses a static permittivity of 11.2. Of the structures in PBEsol, 96 began from random places, at charges of +5, +4, +3, +1, 0, −1, −2 and −3, and 14 of these came to no usable end. Where PBEsol left other forms near the best there, the lowest few were relaxed in r²SCAN too. Last, 25 in PBEsol began from the best structure of a nearby charge. That stage found no clearly lower state that is counted. Since the first supercell's size can decide between close structures, three more of them, at charges of +5 and +1, were relaxed in r²SCAN in a larger one too. So were two that came of relaxing a winner's structure at a nearby charge in the first supercell, at charges of +4 and +3. For the charge +5 such a structure lies 0.46 eV (7% of HSE06's gap) below the earlier choice there, and 0.10 eV below it in the first supercell. It takes that one's place in both cells. Unless it was supplied later, a structure that was replaced didn't go on to the hybrids, in which it could be the lower. After all that, one more structure was supplied, since other runs of ours suggested a lower state or a further stable charge. At +5 there was one that we had reached by relaxations, at this charge or others, from a starting structure with the guest in a host atom's place and that atom beside it. That one was relaxed in r²SCAN in the first supercell and, if it was sound there, in the larger one, which decides. That lowered r²SCAN's own state by 1.22 eV at +5. Each form that we had reached so was also tried in PBEsol at any nearby charge where it seemed promising, and only the best were supplied.", "But for what was supplied, only its likeliest places and some random ones were calculated, so a lower one may have been missed.", "A guest that takes a host atom's site, and leaves that atom between the others, can count as this defect too, but the search often misses such forms. The values aren't compared with those of the two as separate defects, which may cost less.", "At a charge of +5 it has in effect taken one Al's site in the first supercell, so the atom without a site is the host's.", "At a charge of −3 it has pushed one O so far that it may have taken that atom's site, and left that atom as the interstitial. The two may then cost less apart.", "At a charge of 0 the larger supercell changed the energy by far more than is usual, so the two cells may have relaxed to different structures, and the energies and levels there are less sure.", "Only the nearest neighbours are listed, so longer bonds may be left out.", "Every value leaves out spin–orbit coupling, which in r²SCAN hardly changes the host's gap.", "The host was relaxed with its symmetry kept. On a coarser k-mesh that both codes took, VASP's gap with the supercell's PAW files differs from our DFT code's in HSE06 by +0.012 eV (+0.2%).", "DD-RSH-CAM's share of exact exchange comes from the electronic permittivity in r²SCAN, and wasn't made self-consistent. Fitted to the screening in the random-phase approximation on r²SCAN's bands, its inverse range is 1.45 Å⁻¹.", "The search can still miss a lower structure. In 91 settled defects of a random sample, twelve further random starting structures at each charge that they held lowered the least energy at some Fermi level by over 0.1 eV in 11, in r²SCAN's first supercell. The median of those falls was 0.4 eV (17% of the gap), and the largest 1.9 eV. Counting unstable charges too, 27 of 424 states fell by over 0.1 eV. This record's values include no such further random structures.", "To scale any error here, 0.1 eV is 1.6% of this crystal's gap in HSE06. The tests and other runs of ours that the methods' notes cite mostly used earlier builds of the programs."], "on r²SCAN": ["Aligned by the mean electrostatic potential, HSE06's valence-band top lies 0.83 eV below r²SCAN's, and its conduction-band bottom 0.31 eV above r²SCAN's, whose gap is 5.12 eV with the supercell's settings. Unless it is said below, a deep level stays put while those edges move, so its depth changes by that edge's shift.", "With r²SCAN, VASP also relaxed the states that are stable or nearly so in a larger supercell, of 160 atoms whose images lie 12.0 Å apart, and corrected them likewise. That changed their energies by −0.29 eV at +5, −0.05 eV at +4, +0.06 eV at +3, +0.07 eV at +2, −0.19 eV at +1, +0.76 eV at 0, +0.43 eV at −1, −0.24 eV at −2 and −0.35 eV at −3. The results include those changes, while the structures and the relaxation that follows a capture are the first cell's. Any other charge takes the change of the nearest one that was repeated, or of that one's earlier structure where the larger cell chose another. Counting from the valence-band top, and with the structures that the larger cell chose, the first cell alone gave (+5/+3) at 1.87 eV; (+3/+1) at 3.65 eV; (+1/−1) at 4.13 eV; (−1/−3) at 5.71 eV. Not all of that is settled. A still larger cell might move (+5/+3), (+3/+1), (+1/−1) and (−1/−3) by up to as much again, either way.", "The level (+5/+3) takes more than one electron at once (negative U), and there the charge +4 lies 1.02 eV higher. The level (+3/+1) takes more than one electron at once (negative U), and there the charge +2 lies 0.65 eV higher. The level (+1/−1) takes more than one electron at once (negative U), and there the charge 0 lies 0.89 eV higher.", "At a charge of +1, it has 3 O at 1.85 to 2.13 Å, and one Al atom has moved 1.4 Å away from it. At a charge of +5, it has 6 O at 1.81 to 1.93 Å, and one Al atom has moved 2.8 Å away from it.", "The following capture's numbers are only for information, and aren't settled, since the energy of one of its two charges isn't. At a charge of −3 the defect can capture a hole from the valence-band top, which frees 5.10 eV. Of that relaxation, 0.39 eV is the correction for the cell's size, mostly for the ions' polarisation beyond it. The motion and its forces are only those within the cell. By the forces that set off that motion, the phonons' mean energy is 49 meV, and so the Huang–Rhys factor is 30. That makes the band 0.64 eV wide at half its height in the cold, and 0.74 eV at 300 K. The two states' parabolas cross 2.2 eV up, which is the classical barrier to capture without light. Any error in HSE06's gap passes into these energies. This capture is at the level (−2/−3), 5.10 eV above the valence-band top and 1.15 eV below the conduction-band bottom. That isn't among the levels above, since the state at a charge of −2 misses being stable by 0.22 eV where it comes nearest. In that state, with one unpaired electron and 74% of the atoms' spin on one As, one O and one Y, it has 3 Al at 2.21 to 2.68 Å, 2 O at 2.32 to 2.55 Å and 2 Y at 2.60 to 2.82 Å, and one O atom has moved 1.9 Å away from it.", "At a charge of −3 the search's last stage found a form 0.9 eV lower in PBEsol. It isn't counted, since it moved atoms too far out for this cell, may have distorted the crystal as a whole, or didn't settle in r²SCAN, so such a state isn't ruled out, and the energy and levels at that charge may be off by as much. At a charge of +5 the correction for the cell's size is 5.0 eV. It takes the charge as a point, and hasn't been tested here at so high a charge, so what rests on that state is less sure than usual.", "At a charge of −3 a lower form was found that couldn't be counted, so its energy and levels aren't settled.", "These numbers aren't settled, and are only for information. The charges that came out stable are +5, +3, +1, −1 and −3. With the Fermi level at the valence-band top, the formation energy came out at 23.62 eV at a charge of −3. Counted from the valence-band top, the runs put the level (−1/−3) at 5.32 eV.", "With the Fermi level at the valence-band top, the formation energy is −3.97 eV at a charge of +4. By these runs that charge is never stable.", "With the Fermi level less than 1.41 eV above the valence-band top its energy is below zero, so it would form until it had pushed the Fermi level back.", "The size correction reaches 5.0 eV in the first supercell, so the energy at a charge of +5 and +3 is less sure. HSE06 often makes so wide a gap too narrow, by a few tenths of an eV or, in the widest, by over 2 eV, so levels may lie further from one edge or both than is given, and one just inside the true gap may be missed. The edges' error also passes into the formation energies of charged states, and of those with a shallow or localised carrier.", "The chemical potentials rest on energies at 0 K in r²SCAN, by our DFT code, of the elements, the host and any competing phases, each relaxed within its symmetry and searched for lower magnetic states in small cells. Those phases were picked from lists of known and predicted crystals by earlier calculations and learned potentials' estimates, so one may have been missed. Unmeasured cells that seem to be only the host with a little of the guest weren't counted."], "on HSE06": ["Our DFT code then relaxed the perfect cell and eleven of the defect's structures in HSE06, on the same lattice. The perfect cell's atoms moved by up to 0.01 Å, which gained 0.02 eV, and the defect's structures were given the same moves beforehand. The valence-band top and the gap of 6.28 eV are HSE06's by our DFT code for the crystal's own cell, whose atoms were relaxed likewise, but on a k-mesh and with its symmetry kept. That widened the gap by 0.03 eV.", "The study in r²SCAN has these doubts. At a charge of −3 a lower form was found that couldn't be counted, so its energy and levels aren't settled. The hybrid started only from what was supplied, and from that study's structures and what those became in the other hybrid, so a level beside a charge of −3 isn't settled here either.", "At each structure's end our DFT code searched for a lower electronic state, with the net spin free. The atoms were held in that search, so it can miss a state that is lower only once they have moved. For the states that count it found none more than 0.03 eV lower.", "At a charge of −3 the defect was also relaxed from the structure and spin that it has in DD-RSH-CAM, which gave no clearly lower state that it holds tightly. Last, this hybrid relaxed the defect straight from each supplied structure. At +5 that gave the state that counts, whose gain on relaxing is from there.", "With r²SCAN, VASP also relaxed the states that are stable or nearly so in a larger supercell, of 160 atoms whose images lie 12.0 Å apart, and corrected them likewise. That changed their energies by −0.29 eV at +5, −0.05 eV at +4, +0.06 eV at +3, +0.07 eV at +2, −0.19 eV at +1, +0.76 eV at 0, +0.43 eV at −1, −0.24 eV at −2 and −0.35 eV at −3. HSE06 wasn't run in that cell, and its energies at those charges are given the same changes. A still larger cell might move a level by up to as much again, either way. Any other charge takes the change of the nearest one that was repeated, or of that one's earlier structure where the larger cell chose another.", "As the Fermi level rises through the gap, the defect's charge seems to go from +5 to +3, then +1, then −1, then −3. (+5/+3) lies 2.13 eV above the valence-band top and 4.16 eV below the conduction-band bottom. It takes more than one electron at once (negative U), and there the charge +4 lies 1.11 eV higher. (+3/+1) lies 3.53 eV above the valence-band top and 2.75 eV below the conduction-band bottom. It takes more than one electron at once (negative U), and there the charge +2 lies 0.71 eV higher. (+1/−1) lies 4.44 eV above the valence-band top and 1.84 eV below the conduction-band bottom. It takes more than one electron at once (negative U), and there the charge 0 lies 0.98 eV higher. (−1/−3) isn't settled, and came out 5.27 eV above the valence-band top and 1.01 eV below the conduction-band bottom. It takes more than one electron at once (negative U), and there the charge −2 lies 0.36 eV higher.", "Counting from the valence-band top, the study from r²SCAN's energies, in HSE06's gap of 6.25 eV on r²SCAN's structure, has (+5/+3) at 2.05 eV; (+3/+1) at 3.52 eV; (+1/−1) at 4.44 eV; (−1/−3) at 5.32 eV. Not all of that study's levels are settled.", "At a charge of +3, it has 3 O at 1.71 to 1.89 Å, and one Al atom has moved 1.6 Å away from it. At a charge of +5, it has 6 O at 1.80 to 1.92 Å, and one Al atom has moved 2.8 Å away from it.", "The defect's own relaxation in HSE06 gained 0.02 eV at +5, 0.04 eV at +4, 0.04 eV at +3, 0.03 eV at +2, 0.03 eV at +1, 0.02 eV at 0, 0.02 eV at −1, 0.03 eV at −2 and 0.02 eV at −3.", "The following capture's numbers are only for information, and aren't settled, since one of its two states isn't counted as stable. At a charge of −3 the defect can capture a hole from the valence-band top, which frees 4.91 eV. Of that relaxation, 0.37 eV is the correction for the cell's size, mostly for the ions' polarisation beyond it. The motion and its forces are only those within the cell. By the forces that set off that motion, the phonons' mean energy is 52 meV, and so the Huang–Rhys factor is 28. That makes the band 0.66 eV wide at half its height in the cold, and 0.75 eV at 300 K. The two states' parabolas cross 2.0 eV up, which is the classical barrier to capture without light. Any error in HSE06's gap passes into these energies. This capture is at the level (−2/−3), 4.91 eV above the valence-band top and 1.37 eV below the conduction-band bottom. That isn't among the levels above, since the state at a charge of −2 misses being stable by 0.36 eV where it comes nearest.", "At a charge of −3 the search's last stage found a form 0.9 eV lower in PBEsol. It isn't counted, since it moved atoms too far out for this cell, may have distorted the crystal as a whole, or didn't settle in r²SCAN, so such a state isn't ruled out, and the energy and levels at that charge may be off by as much. At a charge of +5 the correction for the cell's size is 3.7 eV. It takes the charge as a point, and hasn't been tested here at so high a charge, so what rests on that state is less sure than usual.", "HSE06 often makes so wide a gap too narrow, by a few tenths of an eV or, in the widest, by over 2 eV, so levels may lie further from one edge or both than is given, and one just inside the true gap may be missed."], "on DD-RSH-CAM": ["Our DFT code then relaxed the perfect cell and eleven of the defect's structures in DD-RSH-CAM, on the same lattice. The perfect cell's atoms moved by up to 0.02 Å, which gained 0.08 eV, and the defect's structures were given the same moves beforehand. The valence-band top and the gap of 8.08 eV are DD-RSH-CAM's by our DFT code for the crystal's own cell, whose atoms were relaxed likewise, but on a k-mesh and with its symmetry kept. That widened the gap by 0.01 eV. DD-RSH-CAM's share of exact exchange falls from 100% at short range to 29% at long range, which is the inverse of the crystal's electronic permittivity, and is half way between at 0.3 Å.", "The study in r²SCAN has these doubts. At a charge of −3 a lower form was found that couldn't be counted, so its energy and levels aren't settled. The hybrid started only from what was supplied, and from that study's structures and what those became in the other hybrid, so a level beside a charge of −3 isn't settled here either.", "At each structure's end our DFT code searched for a lower electronic state, with the net spin free. The atoms were held in that search, so it can miss a state that is lower only once they have moved. For the states that count it found none more than 0.03 eV lower.", "At a charge of −3 the defect was also relaxed from the structure and spin that it has in HSE06, which gave no clearly lower state that it holds tightly. Last, this hybrid relaxed the defect straight from each supplied structure. At +5 that gave the state that counts, whose gain on relaxing is from there.", "With r²SCAN, VASP also relaxed the states that are stable or nearly so in a larger supercell, of 160 atoms whose images lie 12.0 Å apart, and corrected them likewise. That changed their energies by −0.29 eV at +5, −0.05 eV at +4, +0.06 eV at +3, +0.07 eV at +2, −0.19 eV at +1, +0.76 eV at 0, +0.43 eV at −1, −0.24 eV at −2 and −0.35 eV at −3. DD-RSH-CAM wasn't run in that cell, and its energies at those charges are given the same changes. A still larger cell might move a level by up to as much again, either way. Any other charge takes the change of the nearest one that was repeated, or of that one's earlier structure where the larger cell chose another.", "As the Fermi level rises through the gap, the defect's charge seems to go from +5 to +3, then +1, then −1, then −3. (+5/+3) lies 3.43 eV above the valence-band top and 4.65 eV below the conduction-band bottom. It takes more than one electron at once (negative U), and there the charge 0 lies 0.99 eV higher. (−1/−3) isn't settled, and came out 6.46 eV above the valence-band top and 1.62 eV below the conduction-band bottom. It takes more than one electron at once (negative U), and there the charge −2 lies 0.49 eV higher.", "Counting from the valence-band top, the study from r²SCAN's energies, in HSE06's gap of 6.3 eV, has (+5/+3) at 2.05 eV; (+3/+1) at 3.52 eV; (+1/−1) at 4.44 eV; (−1/−3) at 5.32 eV. That puts (+5/+3) 4.21 eV, (+3/+1) 2.73 eV, (+1/−1) 1.81 eV and (−1/−3) 0.93 eV below HSE06's conduction-band bottom. Not all of that study's levels are settled.", "At a charge of +1, it has 3 O at 1.81 to 2.10 Å, and one Al atom has moved 1.4 Å away from it. At a charge of +3, it has 3 O at 1.70 to 1.81 Å, and one Al atom has moved 1.6 Å away from it.", "The defect's own relaxation in DD-RSH-CAM gained 0.12 eV at +5, 0.18 eV at +4, 0.17 eV at +3, 0.15 eV at +2, 0.14 eV at +1, 0.08 eV at 0, 0.09 eV at −1, 0.06 eV at −2 and 0.17 eV at −3.", "The following capture's numbers are only for information, and aren't settled, since one of its two states isn't counted as stable. At a charge of −3 the defect can capture a hole from the valence-band top, which frees 5.97 eV. The atoms then move, by 6.4 amu^½ Å in mass-weighted distance, and give 1.50 eV to phonons, so the emission peaks at 4.48 eV. Of that relaxation, 0.43 eV is the correction for the cell's size, mostly for the ions' polarisation beyond it. The motion and its forces are only those within the cell. By the forces that set off that motion, the phonons' mean energy is 56 meV, and so the Huang–Rhys factor is 27. That makes the band 0.68 eV wide at half its height in the cold, and 0.76 eV at 300 K. The two states' parabolas cross 3.3 eV up, which is the classical barrier to capture without light. Any error in DD-RSH-CAM's gap passes into these energies. This capture is at the level (−2/−3), 5.97 eV above the valence-band top and 2.10 eV below the conduction-band bottom. That isn't among the levels above, since the state at a charge of −2 misses being stable by 0.49 eV where it comes nearest. In that state, with one unpaired electron and 59% of the atoms' spin on one As and one O, it has 3 Al at 2.24 to 2.73 Å, 2 O at 2.33 to 2.58 Å and 2 Y at 2.62 to 2.84 Å, and one O atom has moved 1.9 Å away from it.", "At a charge of −3 the search's last stage found a form 0.9 eV lower in PBEsol. It isn't counted, since it moved atoms too far out for this cell, may have distorted the crystal as a whole, or didn't settle in r²SCAN, so such a state isn't ruled out, and the energy and levels at that charge may be off by as much. At a charge of +5 the correction for the cell's size is 3.7 eV. It takes the charge as a point, and hasn't been tested here at so high a charge, so what rests on that state is less sure than usual.", "In our tests on oxides of Zn, Cd or main-group metals, DD-RSH-CAM's gap was usually wider than the measured one, in nine of them by 0.7 eV on average. So this gap may be too wide, and levels may lie nearer one edge or both than is given."]}, "run_times": ["HSE06 single point, with a search for lower states, in our DFT code, 2 runs (80 to 81 atoms): 205 to 427 s each on 8 vCPUs (AMD EPYC).", "HSE06 relaxation, with a search for lower states, in our DFT code, 11 runs (80 to 81 atoms): 130 to 1,705 s each on 8 vCPUs (AMD EPYC, Intel Xeon).", "HSE06 band edges of the host in our DFT code (80 atoms): 66 s on 16 vCPUs (AMD EPYC).", "HSE06 relaxation of the host's own cell in our DFT code (80 atoms): 94 s on 8 vCPUs (AMD EPYC).", "HSE06 band edges of the host in our DFT code (80 atoms): 434 s on 8 vCPUs (Intel Xeon).", "DD-RSH-CAM single point, with a search for lower states, in our DFT code, 2 runs (80 to 81 atoms): 325 to 1,477 s each on 8 vCPUs (AMD EPYC, Intel Xeon).", "DD-RSH-CAM relaxation, with a search for lower states, in our DFT code, 11 runs (80 to 81 atoms): 237 to 3,313 s each on 8 vCPUs (AMD EPYC, Intel Xeon).", "DD-RSH-CAM band edges of the host in our DFT code (80 atoms): 80 s on 16 vCPUs (AMD EPYC).", "DD-RSH-CAM relaxation of the host's own cell in our DFT code (80 atoms): 570 s on 8 vCPUs (Intel Xeon).", "DD-RSH-CAM band edges of the host in our DFT code (80 atoms): 540 s on 8 vCPUs (Intel Xeon).", "HSE06 relaxation, with a search for lower states, in our DFT code (81 atoms): 31 s on one H100.", "DD-RSH-CAM relaxation, with a search for lower states, in our DFT code (81 atoms): 27 s on one H100.", "HSE06 single point of a reference in our DFT code (2 atoms): 57 s on 8 vCPUs (AMD EPYC).", "r²SCAN single point, with a search for lower states, in our DFT code, 6 runs (80 to 81 atoms): 43 to 127 s each on 8 vCPUs (AMD EPYC, AMD EPYC 9755, Intel Xeon).", "r²SCAN single point of a reference in our DFT code (2 atoms): 6 s on 8 vCPUs (AMD EPYC).", "G₀W₀ of the host in our DFT code (80 atoms): 156 s on 16 vCPUs (Intel Xeon).", "G₀W₀ of a doped supercell in our DFT code, 4 runs (81 atoms): 44 to 111 s each on 16 vCPUs (AMD EPYC, Intel Xeon)."]}